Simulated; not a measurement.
{"formula": "Ba2Ca4Pt", "space_group": "I4/mmm", "property": "electric field gradients and quadrupole couplings", "method": {"name": "r²SCAN", "program": "dft", "known_error": "In our tests on 74 crystals, none a known magnet or with a U, 83 quadrupole couplings lay typically 10% from the measured ones, but small ones can be far off, and in four salts with nearly degenerate d orbitals Fe's Mössbauer splittings were mostly 1.6 to 3 times too large."}, "notes": ["Spin–orbit coupling is left out, which can move the gradients at and beside Pt. In our tests it moved some heavy elements' by next to nothing, and Bi's in Bi₂Se₃ by over half.", "The gradients are those of the magnetic state, whose order, uneven filling of the orbitals or slight distortion can give a site a gradient or an asymmetry that the structure's symmetry forbids.", "The remaining notes are on the crystal's structure and ground state.", "r²SCAN can give a metal moments that are too large, or that the real one lacks, and can choose the wrong order."], "caution": "Some of these results are doubtful; see the notes after them.", "structure": {"cell": {"a": 5.607, "c": 22.115}, "sites": [["Ba", "4e", 0, 0, 0.3175], ["Ca", "4c", 0, 0.5, 0], ["Ca", "4e", 0, 0, 0.1246], ["Pt", "2a", 0, 0, 0]], "relaxed_in": "r²SCAN", "starting_structure": "a calculated one from the Alexandria database"}, "values": {"sites": null}, "ground_state": {"method": "r²SCAN", "program": "dft", "energy_above_hull_meV_per_atom": 84, "magnetic_order": "ferromagnetic", "kind_of_order_is_decided_in_this_method": false}, "notes_on_the_results": {"notes": ["The gradients are for atoms at rest. Vzz is the tensor's principal value of largest size, in 10²¹ V/m², and η its asymmetry. A site's number counts its element's sites in the structure's order. None is given as a value, since a gradient at Pt didn't settle.", "The gradient at Pt didn't settle, since its Vzz of about +0.20 changes by 0.06 on a coarser mesh of k-points.", "Vzz at other sites: Ba +0.97, Ca1 −4.87, Ca2 −2.79.", "At another element's site that isn't called unsure, a coarser mesh of k-points may change the gradient by up to a quarter, or by 0.04 × 10²¹ V/m² where it is small.", "The remaining notes are on the crystal's structure and ground state.", "The magnetic order is undecided, since a rougher run with opposed spins, which are slight within the atomic spheres, ended near or below parallel spins and wasn't followed up."]}, "run_times": {"this_property": ["r²SCAN single point with electric field gradients, 2 runs (7 atoms, spin-polarised, 800 eV cutoff): 3.7 min (1,125 k-points) and 5.5 min (512 k-points) on 16 vCPUs."]}}